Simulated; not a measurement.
{"material": "TaV₂ on AlGaN₂(10-10)", "family": "contacts to nitride semiconductors", "design": {"semiconductor": "AlGaN2", "face": "(10-10)", "contact": "TaV2"}, "name": "TaV₂ on AlGaN₂(10-10)", "semiconductor": "AlGaN2", "semiconductor_face": "(10-10)", "contact": "TaV2", "contact_structure": "relaxed from COD 1527465", "contact_space_group": "Fd-3m", "spin": "none, so any magnetic order is left out", "terminating_element": null, "segregated_element": null, "method": "Periodic cells of alternating semiconductor and contact, each with two interfaces and its own orientation of the contact, which takes the strain. The learned potential PET-MAD chose each cell's endings and arrangement. Our DFT code then relaxed all but the semiconductor's middle in r²SCAN (PAW, 480 eV). A barrier joins r²SCAN's Fermi level to the bulk's HSE06 band edges through the electrostatic potential in that middle, with spin–orbit coupling in the valence edge. It is the named face's, and the interface energy is the mean of that face's and the opposite one's. The interface energy is against the bulk semiconductor and the strained contact, whose strain energy is the learned potential's, at the chemical potentials given, which are in the middle of any range that is left free, and against the pure element for any added atoms. That with no reservoir has each cell at the potentials that favour it least, of those that the two crystals allow with the difference between the two mixed elements held as given. A relaxation has settled once its forces are under 0.12 eV/Å and the next step promises under 0.03 eV, or once they are under 0.35 eV/Å and two steps have gained under 0.03 eV.", "check_against_measurements": {"summary": "This method failed its comparison with measurements on such contacts. Against published electron barriers of 13 contacts on GaN and AlN, it was 1.16 eV off (root mean square), though studies of n-type and p-type layers differ by more than that among themselves. Within one study, the difference between two contacts was 1.00 eV off, which is worse than the 0.42 eV of predicting none. AlGaN₂, BN, most compounds and interface energies are unchecked. That comparison came before the search was made to favour stoichiometric faces, and a rerun of most of its cases was still worse than predicting none. The calculated gaps of GaN and AlN are 3.15 and 5.61 eV, against a measured 3.43 (Liu et al., MRS Proceedings) and 6.02 (Physical Review B 82, 075208, 2010). So these values are this method's, and aren't known to be a real contact's.", "properties": {}}, "notes": ["this face is nonpolar, but the ordered crystal's two sides differ, so the barrier is one side's, and is rough, as the potential's slope in the semiconductor's middle is followed in a straight line to the face", "every interface is clean and at 0 K; the search lets the outer 3 to 4 Å of each crystal mix, which for a reactive metal can take up most or all of the contact, as that may be only 11 Å thick", "the search is short and can miss the lowest arrangement, and the barriers have no image lowering or band bending", "the k-mesh is shifted to leave out the zone's centre, so states at a band's very edge aren't sampled; a negative barrier means that the Fermi level lies in the band, and its size is rough", "VASP supplied the band edges' small steps from the k-mesh to the true extrema, and the spin–orbit shift", "the two mixed elements' chemical potentials differ as the energies of formation of AlN and GaN do, or as nearly as the contact allows", "in choosing the cells, any more or less N than a stoichiometric face has was priced at whichever end of the semiconductor's range of chemical potentials favours it least", "AlGaN₂ is an ordered crystal, which stands for the alloy with equal parts"], "caution": "Some of these results are doubtful; see the notes after them.", "electron_barrier_eV": 1.16, "hole_barrier_eV": 3.02, "hse06_band_gap_eV": 4.18, "interface_energy_J_per_m2": 0.59, "interface_energy_with_no_reservoir_J_per_m2": 0.84, "values_are": "means over the cells", "cells_without_a_result": 0, "barrier_standard_error_eV": 0.27, "barrier_standard_error_is": "from the 0.27 eV by which such a contact's cells usually scatter", "chemical_potentials_against_the_elements_eV": {"Al": -2.6, "Ga": -0.65, "N": -0.65, "Ta": -0.18, "V": -0.09}, "cells": [{"contact_face": "(100)", "contact_strains_percent": [1.5, -6.0], "area_angstrom2": 48.1, "formula": "Al24Ga26N52Ta17V32", "electron_barrier_eV": 1.16, "hole_barrier_eV": 3.02, "interface_energy_J_per_m2": 0.59, "rough_electron_barrier_at_the_opposite_face_eV": 1.27, "k_mesh": [6, 4, 1], "largest_force_eV_per_angstrom": 0.074, "relaxation_settled": true, "thickest_mixed_layer_angstrom": 1.8, "contact_atoms": 49, "contact_atoms_over_3.6_angstrom_from_the_semiconductors": 29, "structure_from_the_learned_potential": {"lattice_angstrom": [[0.0, 5.098, 0.0], [-9.436, 0.0, 0.0], [0.693, 2.53, 38.191]], "species": ["V", "V", "V", "V", "Ta", "Ta", "V", "V", "V", "V", "Ta", "N", "N", "N", "N", "Ga", "Ga", "Ga", "Al", "N", "Al", "N", "Al", "N", "N", "N", "Ga", "Ga", "N", "Ga", "Al", "N", "Al", "N", "Al", "N", "Ga", "N", "Ga", "N", "Ga", "N", "Al", "N", "Al", "N", "Al", "N", "Ga", "N", "Ga", "N", "Ga", "N", "Al", "N", "Al", "N", "Al", "N", "Ga", "N", "Ga", "N", "Ga", "N", "Al", "N", "Al", "N", "Al", "N", "Ga", "N", "Ga", "N", "Ga", "N", "Al", "N", "Al", "N", "Al", "N", "Ga", "N", "Ga", "N", "Ga", "N", "Al", "Al", "Al", "N", "N", "N", "N", "Ga", "N", "Ga", "N", "Ga", "Al", "Al", "Al", "N", "N", "N", "N", "N", "Ta", "Ga", "N", "Ta", "V", "V", "Ga", "V", "V", "Ta", "Ta", "V", "V", "V", "V", "Ta", "Ta", "V", "V", "V", "V", "Ta", "Ta", "V", "V", "V", "V", "Ta", "Ta", "V", "V", "V", "V", "Ta", "Ta", "V", "V", "V", "V", "Ta", "Ta"], "cartesian_positions_angstrom": [[-0.188, 0.537, -14.077], [-2.461, 0.613, -13.944], [-7.246, 0.573, -13.895], [-4.859, 0.556, -13.841], [-8.454, 3.137, -13.211], [-3.652, 3.122, -12.997], [-1.334, 4.178, -12.231], [-6.153, 1.714, -11.867], [-6.062, 4.429, -11.825], [-3.435, 0.558, -11.495], [-9.083, 0.876, -11.489], [-0.134, 2.864, -11.342], [-1.592, 0.442, -10.562], [-4.953, 0.598, -10.45], [-7.59, 0.214, -10.43], [-4.52, 2.844, -10.427], [-7.74, 3.204, -10.451], [-1.894, 2.445, -10.447], [-1.58, 5.041, -8.677], [-1.597, 3.15, -8.674], [-4.757, 5.148, -8.612], [-4.69, 3.257, -8.582], [-7.814, 5.123, -8.535], [-7.876, 3.227, -8.565], [-0.014, 0.562, -7.764], [-3.138, 0.577, -7.76], [-0.021, 2.521, -7.735], [-6.28, 2.557, -7.708], [-6.278, 0.612, -7.666], [-3.138, 2.534, -7.68], [-6.286, 0.009, -5.861], [-6.289, 3.218, -5.906], [-3.144, 0.01, -5.9], [-3.142, 3.215, -5.902], [-9.441, 0.002, -5.898], [-9.444, 3.203, -5.932], [-7.864, 2.55, -4.994], [-7.864, 0.584, -4.994], [-4.718, 2.55, -4.994], [-4.718, 0.584, -4.994], [-1.573, 2.55, -4.994], [-1.573, 0.584, -4.994], [-4.718, 0.012, -3.178], [-4.718, 3.217, -3.178], [-1.573, 0.012, -3.178], [-1.573, 3.217, -3.178], [-7.864, 0.012, -3.178], [-7.864, 3.217, -3.178], [-6.291, 2.55, -2.27], [-6.291, 0.584, -2.27], [-3.145, 2.55, -2.27], [-3.145, 0.584, -2.27], [-9.436, 2.55, -2.27], [-9.436, 0.584, -2.27], [-3.145, 0.012, -0.454], [-3.145, 3.217, -0.454], [-9.436, 0.012, -0.454], [-9.436, 3.217, -0.454], [-6.291, 0.012, -0.454], [-6.291, 3.217, -0.454], [-4.718, 2.55, 0.454], [-4.718, 0.584, 0.454], [-1.573, 2.55, 0.454], [-1.573, 0.584, 0.454], [-7.864, 2.55, 0.454], [-7.864, 0.584, 0.454], [-1.573, 0.012, 2.27], [-1.573, 3.217, 2.27], [-7.864, 0.012, 2.27], [-7.864, 3.217, 2.27], [-4.718, 0.012, 2.27], [-4.718, 3.217, 2.27], [-3.145, 2.55, 3.178], [-3.145, 0.584, 3.178], [-9.436, 2.55, 3.178], [-9.436, 0.584, 3.178], [-6.291, 2.55, 3.178], [-6.291, 0.584, 3.178], [-9.436, 0.012, 4.994], [-9.436, 3.217, 4.994], [-6.291, 0.012, 4.994], [-6.291, 3.217, 4.994], [-3.145, 0.012, 4.994], [-3.145, 3.217, 4.994], [-1.566, 2.554, 5.903], [-1.571, 0.586, 5.919], [-7.867, 2.551, 5.879], [-7.864, 0.59, 5.9], [-4.719, 2.553, 5.887], [-4.721, 0.588, 5.912], [-7.874, 5.105, 7.682], [-4.72, 5.108, 7.702], [-1.56, 5.105, 7.716], [-7.871, 3.22, 7.707], [-4.729, 3.215, 7.734], [-1.547, 3.209, 7.753], [-3.151, 0.583, 8.622], [-3.136, 2.546, 8.598], [-6.315, 0.595, 8.616], [-6.325, 2.555, 8.588], [-9.41, 0.583, 8.639], [-9.398, 2.549, 8.673], [-6.369, 5.133, 10.38], [-3.131, 5.117, 10.412], [-9.411, 5.083, 10.411], [-3.148, 3.22, 10.447], [-6.402, 3.246, 10.443], [-9.314, 3.212, 10.5], [-1.542, 0.617, 11.228], [-4.797, 0.628, 11.296], [-4.833, 2.626, 11.422], [-1.411, 2.603, 11.435], [-7.856, 0.305, 11.545], [-7.816, 3.16, 12.18], [-1.816, 0.55, 13.159], [-6.453, 0.577, 13.119], [-2.975, 3.127, 13.278], [-8.924, 0.579, 13.234], [-4.129, 0.496, 13.309], [-5.409, 3.083, 14.256], [-0.568, 3.113, 14.298], [-7.705, 1.824, 15.031], [-7.704, 4.391, 15.036], [-2.986, 1.751, 15.35], [-2.979, 4.43, 15.353], [-0.593, 0.559, 16.037], [-5.374, 0.551, 16.005], [-6.536, 3.099, 16.914], [-1.787, 3.101, 17.015], [-8.86, 3.104, 16.934], [-4.187, 3.094, 17.028], [-7.693, 0.554, 17.842], [-2.986, 0.553, 17.958], [-5.352, 4.374, 18.795], [-0.614, 4.377, 18.78], [-5.351, 1.824, 18.797], [-0.613, 1.828, 18.781], [-7.688, 3.102, 19.663], [-2.993, 3.102, 19.724], [-4.175, 0.549, 20.652], [-8.864, 0.553, 20.562], [-6.506, 0.548, 20.607], [-1.817, 0.555, 20.604], [-5.33, 3.1, 21.571], [-0.631, 3.106, 21.48], [-3.008, 1.822, 22.463], [-7.668, 1.825, 22.368], [-2.997, 4.377, 22.475], [-7.682, 4.381, 22.38], [-5.322, 0.545, 23.416], [-0.645, 0.578, 23.218]]}, "structure_relaxed_in_r2scan": {"lattice_angstrom": [[0.0, 5.098, 0.0], [-9.436, 0.0, 0.0], [0.703, 2.478, 38.2]], "species": ["V", "V", "V", "V", "Ta", "Ta", "V", "V", "V", "V", "Ta", "N", "N", "N", "N", "Ga", "Ga", "Ga", "Al", "N", "Al", "N", "Al", "N", "N", "N", "Ga", "Ga", "N", "Ga", "Al", "N", "Al", "N", "Al", "N", "Ga", "N", "Ga", "N", "Ga", "N", "Al", "N", "Al", "N", "Al", "N", "Ga", "N", "Ga", "N", "Ga", "N", "Al", "N", "Al", "N", "Al", "N", "Ga", "N", "Ga", "N", "Ga", "N", "Al", "N", "Al", "N", "Al", "N", "Ga", "N", "Ga", "N", "Ga", "N", "Al", "N", "Al", "N", "Al", "N", "Ga", "N", "Ga", "N", "Ga", "N", "Al", "Al", "Al", "N", "N", "N", "N", "Ga", "N", "Ga", "N", "Ga", "Al", "Al", "Al", "N", "N", "N", "N", "N", "Ta", "Ga", "N", "Ta", "V", "V", "Ga", "V", "V", "Ta", "Ta", "V", "V", "V", "V", "Ta", "Ta", "V", "V", "V", "V", "Ta", "Ta", "V", "V", "V", "V", "Ta", "Ta", "V", "V", "V", "V", "Ta", "Ta", "V", "V", "V", "V", "Ta", "Ta"], "cartesian_positions_angstrom": [[-0.252, 0.594, -14.114], [-2.474, 0.622, -13.958], [-7.297, 0.62, -13.859], [-4.859, 0.562, -13.833], [-8.481, 3.199, -13.22], [-3.674, 3.131, -13.018], [-1.38, 4.165, -12.227], [-6.184, 1.738, -11.901], [-6.072, 4.47, -11.847], [-3.462, 0.564, -11.516], [-9.059, 0.864, -11.521], [-0.124, 2.866, -11.305], [-1.591, 0.444, -10.57], [-4.933, 0.622, -10.42], [-7.591, 0.229, -10.421], [-4.613, 2.827, -10.422], [-7.724, 3.188, -10.454], [-1.894, 2.439, -10.461], [-1.58, 5.046, -8.699], [-1.603, 3.158, -8.663], [-4.753, 5.151, -8.611], [-4.689, 3.262, -8.56], [-7.815, 5.132, -8.55], [-7.87, 3.238, -8.543], [-0.017, 0.571, -7.759], [-3.134, 0.583, -7.749], [-0.023, 2.53, -7.749], [-6.281, 2.564, -7.708], [-6.277, 0.62, -7.656], [-3.138, 2.541, -7.685], [-6.287, 0.01, -5.872], [-6.288, 3.22, -5.888], [-3.143, 0.01, -5.913], [-3.142, 3.215, -5.887], [-9.442, 0.003, -5.916], [-9.444, 3.203, -5.919], [-7.864, 2.55, -4.994], [-7.864, 0.584, -4.994], [-4.718, 2.55, -4.994], [-4.718, 0.584, -4.994], [-1.573, 2.55, -4.994], [-1.573, 0.584, -4.994], [-4.718, 0.012, -3.178], [-4.718, 3.217, -3.178], [-1.573, 0.012, -3.178], [-1.573, 3.217, -3.178], [-7.864, 0.012, -3.178], [-7.864, 3.217, -3.178], [-6.291, 2.55, -2.27], [-6.291, 0.584, -2.27], [-3.145, 2.55, -2.27], [-3.145, 0.584, -2.27], [-9.436, 2.55, -2.27], [-9.436, 0.584, -2.27], [-3.145, 0.012, -0.454], [-3.145, 3.217, -0.454], [-9.436, 0.012, -0.454], [-9.436, 3.217, -0.454], [-6.291, 0.012, -0.454], [-6.291, 3.217, -0.454], [-4.718, 2.55, 0.454], [-4.718, 0.584, 0.454], [-1.573, 2.55, 0.454], [-1.573, 0.584, 0.454], [-7.864, 2.55, 0.454], [-7.864, 0.584, 0.454], [-1.573, 0.012, 2.27], [-1.573, 3.217, 2.27], [-7.864, 0.012, 2.27], [-7.864, 3.217, 2.27], [-4.718, 0.012, 2.27], [-4.718, 3.217, 2.27], [-3.145, 2.55, 3.178], [-3.145, 0.584, 3.178], [-9.436, 2.55, 3.178], [-9.436, 0.584, 3.178], [-6.291, 2.55, 3.178], [-6.291, 0.584, 3.178], [-9.436, 0.012, 4.994], [-9.436, 3.217, 4.994], [-6.291, 0.012, 4.994], [-6.291, 3.217, 4.994], [-3.145, 0.012, 4.994], [-3.145, 3.217, 4.994], [-1.567, 2.555, 5.918], [-1.57, 0.588, 5.907], [-7.867, 2.55, 5.89], [-7.864, 0.592, 5.888], [-4.719, 2.554, 5.902], [-4.72, 0.59, 5.9], [-7.873, 5.112, 7.691], [-4.718, 5.114, 7.711], [-1.557, 5.114, 7.725], [-7.873, 3.225, 7.694], [-4.724, 3.218, 7.725], [-1.55, 3.216, 7.747], [-3.145, 0.594, 8.603], [-3.134, 2.552, 8.628], [-6.312, 0.606, 8.601], [-6.326, 2.562, 8.597], [-9.409, 0.595, 8.625], [-9.399, 2.557, 8.688], [-6.357, 5.149, 10.391], [-3.11, 5.134, 10.415], [-9.408, 5.103, 10.43], [-3.155, 3.246, 10.449], [-6.406, 3.272, 10.413], [-9.306, 3.24, 10.474], [-1.541, 0.637, 11.234], [-4.76, 0.662, 11.245], [-4.838, 2.636, 11.389], [-1.301, 2.604, 11.527], [-7.847, 0.429, 11.515], [-7.798, 3.12, 12.197], [-1.804, 0.516, 13.189], [-6.522, 0.573, 13.148], [-2.996, 3.14, 13.237], [-8.935, 0.558, 13.225], [-4.144, 0.488, 13.298], [-5.426, 3.08, 14.21], [-0.598, 3.086, 14.281], [-7.714, 1.81, 14.999], [-7.725, 4.38, 14.987], [-3.006, 1.742, 15.311], [-3.002, 4.407, 15.34], [-0.6, 0.541, 16.027], [-5.393, 0.538, 15.983], [-6.56, 3.09, 16.887], [-1.788, 3.083, 16.994], [-8.843, 3.093, 16.909], [-4.237, 3.078, 16.987], [-7.7, 0.542, 17.822], [-3.012, 0.538, 17.926], [-5.367, 4.37, 18.782], [-0.629, 4.364, 18.763], [-5.369, 1.807, 18.784], [-0.631, 1.812, 18.758], [-7.697, 3.091, 19.661], [-3.021, 3.086, 19.714], [-4.196, 0.539, 20.657], [-8.883, 0.545, 20.548], [-6.506, 0.539, 20.619], [-1.846, 0.54, 20.591], [-5.348, 3.087, 21.587], [-0.649, 3.087, 21.451], [-3.029, 1.807, 22.464], [-7.686, 1.809, 22.398], [-3.008, 4.357, 22.48], [-7.713, 4.372, 22.402], [-5.342, 0.532, 23.465], [-0.647, 0.576, 23.206]]}}], "notes_on_the_results": {"notes": ["in its cell the two crystals have mixed, so the interface isn't abrupt: the barrier there is that of the mixed layer found, and not of the contact's own crystal and face, and the interface energy includes the heat of that reaction, as far as this thin cell and short search let it go", "the search could add or remove atoms at the chemical potentials given, as if from a reservoir, and the interface energy includes what that gained; had the two crystals been their only source, with pure elements left over or the alloy's proportions shifted, the same cells would give 0.84 J/m², or less if those elements reacted in turn"]}, "run_times": ["structure search with the learned potential PET-MAD (151 atoms): 652 s on 16 vCPUs (AMD EPYC).", "r²SCAN relaxation in our DFT code (151 atoms): 396 s on 16 vCPUs (Intel Xeon).", "r²SCAN single point in our DFT code (151 atoms): 1,810 s on 16 vCPUs (Intel Xeon)."]}